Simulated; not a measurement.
{"formula": "Ti3FeN", "space_group": "Cmcm", "property": "magnetic ground state among collinear orders", "method": {"name": "r²SCAN", "program": "dft", "known_error": "On metals of V to Ni other than oxides and halides in our tests, it told rightly whether a magnet has a net moment or is an antiferromagnet in 82 of 96, made strong magnets' net moments 14% too large on average, and gave moments to 13 of 22 that have no magnetic order. Its competing phases and elements may have used any of our builds. Put on one zero, their energies agreed within 0.13 meV per atom in nine of ten, but about one magnetic run in fifty ended in another state."}, "notes": ["The moments are spins alone, and a site's is that within a sphere whose radius is about 0.4 of its atom's shortest bond.", "A label such as Ti2 counts that element's sites, in the structure's order.", "Plain r²SCAN's moments in the antiferromagnetic metals that we tested were about right where the measured ones are large, but 1 to 2 μB too high where those are about 2 μB or less. Plain r²SCAN also gives moments, small or large, to many metals that have no magnetic order."], "caution": "Some of these results are doubtful; see the notes after them.", "structure": {"cell": {"a": 3, "b": 10.427, "c": 8.077}, "sites": [["Ti", "4c", 0, 0.0599, 0.25], ["Ti", "8f", 0, 0.3677, 0.0594], ["Fe", "4c", 0, 0.7438, 0.25], ["N", "4a", 0, 0, 0]], "relaxed_in": "r²SCAN", "starting_structure": "a calculated one from the Open Quantum Materials Database"}, "values": {"magnetic_order": "antiferromagnetic", "kind_of_order_is_decided_in_this_method": true, "net_moment_μB_per_formula_unit": 0.0, "site_moments_μB": {"Ti2": [0.04, -0.04], "Fe": [1.11, -1.11]}, "list_of_orders": [{"order": "the ground state's order (spins opposed in all of the Fe–Fe pairs at 2.99 Å, half at 4.31 Å, half at 5.41 Å and none at 6.49 Å)", "energy_meV_per_magnetic_atom": -5.7}, {"order": "spins opposed in all of the Fe–Fe pairs at 2.99 Å, half at 4.31 Å, half at 5.41 Å and half at 6.49 Å (0.8 μB on Fe)", "energy_meV_per_magnetic_atom": -5.5}, {"order": "spins opposed in all of the Fe–Fe pairs at 2.99 Å, half at 4.31 Å, half at 5.41 Å and all at 6.49 Å (0.8 μB on Fe)", "energy_meV_per_magnetic_atom": -5.3}, {"order": "spins opposed in half of the Fe–Fe pairs at 2.99 Å, 1/4 at 4.31 Å, 3/4 at 5.41 Å and all at 6.49 Å (0.7 μB on Fe)", "energy_meV_per_magnetic_atom": -3.6}, {"order": "no moments", "energy_meV_per_magnetic_atom": 0}]}, "ground_state": {"method": "r²SCAN", "program": "dft", "energy_above_hull_meV_per_atom": 84}, "notes_on_the_results": {"notes": ["By their coarse meshes of k-points, the list's energies can be several meV off.", "Spins are opposed in all of the Fe–Fe pairs at 3.00 Å and in half at 4.31 Å. The spins form (110) layers 1.5 Å apart, two up and two down.", "This is the lowest state found from 18 collinear starts. The list's distances and energies, per Fe, are from rougher runs with fewer k-points, on the structure relaxed from parallel spins. With the two compared states relaxed and with the full k-points, this state lies 10.2 meV per Fe below the state without moments. The list leaves out further states, from −0.6 up."]}}